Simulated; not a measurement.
{"formula": "Mn2ZrWO8", "space_group": "Cmmm", "property": "magnetic ground state among collinear orders", "method": {"name": "r²SCAN+U (U = 1.7 eV on Mn and 3 eV on W)", "program": "dft", "known_error": "On oxides and halides with a U in our tests, it told rightly whether a magnet has a net moment or is an antiferromagnet in 158 of 184, missed measured ordered moments by 0.3 μB on average, and gave an order to 10 of 11 that really have none. Its competing phases and elements may have used one too. Put on one zero, their energies agreed within 0.13 meV per atom in nine of ten, but about one magnetic run in fifty ended in another state."}, "notes": ["The moments are spins alone, and a site's is that within a sphere whose radius is about 0.4 of its atom's shortest bond.", "The values with spin–orbit coupling rest on a further run, with no atom moved and the spins started along c. All the others leave it out.", "In our tests on oxides, the gap in r²SCAN with a U missed measured ones by 0.5 eV on average, and was about as often too wide as too narrow."], "caution": "Some of these results are doubtful; see the notes after them.", "values": {"magnetic_order": "antiferromagnetic", "kind_of_order_is_decided_in_this_method": true, "net_moment_μB_per_formula_unit": 0.0, "site_moments_μB": {"Mn": [3.36, -3.36]}, "with_spin_orbit": {"sizes_of_spin_moments_μB": {"Mn": 3.36}}, "without_it_on_the_same_k_points": {"sizes_of_spin_moments_μB": {"Mn": 3.36}}, "list_of_orders": [{"order": "the ground state's order (spins opposed in all of the Mn–Mn pairs at 3.03 Å and half at 4.80 Å)", "energy_meV_per_magnetic_atom": -43}, {"order": "spins opposed in all of the Mn–Mn pairs at 3.03 Å and none at 4.80 Å", "energy_meV_per_magnetic_atom": -38}, {"order": "spins opposed in all of the Mn–Mn pairs at 3.03 Å and all at 4.80 Å", "energy_meV_per_magnetic_atom": -38}, {"order": "spins opposed in half of the Mn–Mn pairs at 3.03 Å and half at 4.80 Å", "energy_meV_per_magnetic_atom": -34}, {"order": "parallel spins", "energy_meV_per_magnetic_atom": 0}]}, "structure": {"cell": {"a": 6.522, "b": 7.024, "c": 6.05}, "sites": [["Mn", "4k", 0, 0, 0.2496], ["Zr", "2b", 0.5, 0, 0], ["W", "2c", 0.5, 0, 0.5], ["O", "4g", 0.1834, 0, 0], ["O", "4h", 0.1974, 0, 0.5], ["O", "8n", 0, 0.3158, 0.2704]], "relaxed_in": "r²SCAN+U (U = 1.7 eV on Mn and 3 eV on W)", "starting_structure": "a calculated one from the Alexandria database"}, "ground_state": {"method": "r²SCAN+U", "program": "dft", "energy_above_hull_meV_per_atom": 58}, "notes_on_the_results": {"notes": ["By their coarse meshes of k-points, the list's energies can be several meV off.", "Spins are opposed in all of the Mn–Mn pairs at 3.02 Å. The spins form alternating (112) layers, 2.6 Å apart.", "This is the lowest state found from 12 collinear starts. The list's distances and energies, per Mn, are from rougher runs with fewer k-points, on the structure relaxed from parallel spins. With the two compared states relaxed and with the full k-points, this state lies 43 meV per Mn below parallel spins. The list leaves out further states, from −25 up.", "The electrons with a U may settle in several states, and this is the lowest that a search found in this cell."]}}